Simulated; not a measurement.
{"reaction": "[Ru(NO₃)₂(H₂O)₄]⁺ ⇌ [Ru(NO₃)₂(OH)(H₂O)₃] + H⁺", "what": "Loss of a proton from Ru(III) with 2 × nitrate, at a net charge of +1", "ligand": {"name": "nitrate", "as_a_neutral_molecule": "HNO₃", "SMILES_without_its_movable_protons,_and_with_its_donors_numbered": "[O-:1][N+]([O-:2])=[O:3]"}, "about": "An equilibrium in water at 25 °C and infinite dilution, of the sort that decides what wet etches, cleans and polishes dissolve and keep in solution. A complex here has one central atom, and is given in its lowest form found, with whatever number of bound waters that has. Ions and ligands are crossed to fill series, so many of these species would really precipitate, polymerise or react further, or form too slowly to be seen, and none of that is considered.", "series": ["Loss of a proton from M(III) with 2 × nitrate, at a net charge of +1", "Loss of a proton from Ru(III) with 2 × L, at a net charge of +1", "Loss of a proton from Ru(III) with n × nitrate, at a net charge of +3 − n", "Loss of a proton from Ru(III) with 2 × nitrate, at a net charge of q"], "method": {"solvent": "There are two models of the water, both inside a continuum. The fuller one gives each solute 12 explicit outer waters, beyond any that are bound to its centre. The other has no outer waters. The continuum has no hydrogen bonds, and hydrates small or highly charged ions too weakly, so without outer waters a reaction that neutralises charge is often too favourable by many powers of ten.", "structures": "The learned potential OrbMol-v2, with a cheap continuum and corrections from DFT, searched the number of bound waters, the donors, the protons' places, the shape and the conformation. The lowest forms were then relaxed in B3LYP-D4 by PySCF, in C-PCM water with SMD's radii, with def2-SVP on H to F, def2-TZVP on heavier atoms (less the main groups' f functions), and diffuse functions on N, chalcogens and halogens. They were ranked by their free energy in ωB97M-V, the main method, less 8 kJ/mol for each bound water, which is our estimate of its gain from outer waters. The lowest was given outer waters, as were any close second and any likely form with one or two more bound waters, which may last only among outer ones. The lowest of those was then taken, by that method and the potential's vibrations, or by DFT's own where those were in doubt. It's used in every method. The model with no outer waters uses the form from which that cluster was begun, which needn't be its own lowest. Except under its clusters, a species is described below as it is with no outer waters.", "outer_waters": "The learned potential searched about 250 arrangements of the outer waters on that form, and B3LYP-D4 relaxed the whole of the likeliest cluster in which the solute keeps its protons and ligands. Its vibrations are from one-sided differences of DFT's forces, less the potential's estimate of their anharmonic error. A solute X has the chemical potential of X(H₂O)₁₂, less that of (H₂O)₁₂ at a twelfth of the liquid's concentration. One minimum so stands for the liquid's many arrangements. Bound waters may come off as it relaxes, which leaves more than 12 outer ones, and those further ones are subtracted at water's own chemical potential. The solute's conformation isn't searched again among the waters, so it may keep an inner hydrogen bond that they would really open. A free ligand, or an ion with only water's ligands, usually has the mean of two or three independent searches. Any CCSD(T) value with outer waters is ωB97M-V's, plus what CCSD(T) changes in the reaction without them, in which each proton is for this counted as H₃O⁺ less H₂O. There is none if a species has another form among the waters.", "free_energies": "All methods share the terms for nuclear motion: a rigid rotor with B3LYP-D4's unscaled harmonic vibrations, from differences of its forces, with Grimme's free-rotor entropy for modes under about 100 cm⁻¹. Small imaginary wavenumbers, which waters' nearly free turns often give, count as real. The terms include the spin's multiplicity and the symmetry number, which for a complex and its clusters is that of its donors on the nearest ideal polyhedron, halved if it's chiral and its ligand isn't. A linear complex has the whole molecule's, if that is larger. Other forms, conformers and orbital degeneracy aren't counted. Solutes are at 1 mol/L, and water is the pure liquid.", "energies": "Final energies are single points by PySCF, in the def2-TZVPD basis with density fitting, in SMD's continuum of water at 25 °C, with SMD18's radii for Br and I and at least 2 Å for each metal. Elements past Kr have def2's scalar-relativistic core potentials, and there is no other relativity, no spin–orbit coupling and no counterpoise correction. The second continuum is C-PCM, with 1.2 times the van der Waals radii (1.32 Å for H, and at least 2.4 Å for metals) and no surface tensions. The values in a vacuum are on the same structures. There most ions with two or more negative charges don't bind their last electrons, which only the basis holds in. Open shells are unrestricted. Several fillings of the centre's open shell were tried where its levels lie close.", "water": "With outer waters, a water molecule's chemical potential is the step from (H₂O)₁₂ to (H₂O)₁₃, by the means of about 16 searches of each. Without them, it's that of one molecule in the continuum, at 55.34 mol/L.", "protons": "With outer waters, the proton's chemical potential is calculated, as the step from (H₂O)₁₂ to H⁺(H₂O)₁₂. Without them it isn't calculated: its hydration free energy is −1112.5 kJ/mol, which Tissandier and colleagues derived from measurements (as given by Kelly, Cramer and Truhlar, J. Phys. Chem. B 111, 408).", "properties": "Charges, spins and Wiberg's bond orders are of ωB97M-V's orbitals in SMD, in intrinsic atomic orbitals that are built on the free atoms' Hartree–Fock orbitals. The frontier levels are that calculation's too, where the lowest empty one is often a diffuse state, and the dipole is about the centre of mass.", "tests": "Of 464 species that were searched again with twice the starts, 13 came out over 14 kJ/mol lower with outer waters, which is 2.5 powers of ten in a constant, and 13 as much higher. The largest fall was 25 kJ/mol. Of 925 searches of outer waters on ions that had several, 1 ended over 25 kJ/mol above their middle one, or the lower of two. Such a stray is left out, but wouldn't be noticed in a complex with a ligand, which nearly always has only one. In 189 reactions with no outer waters, ωB97M-V/def2-QZVPPD was 2.9 kJ/mol from the main method on average (4.2% of their free energies' mean size). In 189 reactions with no outer waters, ωB97M-V by Psi4 was 0.9 kJ/mol from the main method on average (1.3% of their free energies' mean size).", "runs": "The runs below include those on rival forms, whose warnings needn't apply to the forms that are used."}, "results": [{"model": "with 12 outer waters", "equation": "[Ru(NO₃)₂(H₂O)₄]⁺ ⇌ [Ru(NO₃)₂(OH)(H₂O)₃] + H⁺", "known_error": "Against 183 pKa values of complexes and oxoacids that were measured, or follow from measured constants, ωB97M-V's values with 12 outer waters were 1.6 powers of ten off on average (26% of their mean size), with a mean error of −0.3. The other methods' average misses were: PBE0-D3(BJ) 2.2, r²SCAN-D4 2.6, CCSD(T) 2.1 (on 81). Between like-charged cases that differ only in the ion or the ligand, the 1548 changes were off by 55% of their measured mean size, and 90% of the 1221 of a power of ten or more had the right sign. Within one oxidation state, the 563 changes were off by 80% of their measured mean size, and 85% of the 362 of a power of ten or more had the right sign. The check of ωB97M-V, whose marks were 2 powers of ten, 50% and 85%, was missed. For the 50 with this case's charges, the mean error was −0.1, with a standard deviation of 2.5. For the 3 with this ion, the mean error was −2.0. Too few have this ligand to give an error for those.", "scatter": "Independent searches of one solute's outer waters scatter by about 6 kJ/mol, which here is a standard deviation of about 1.4 in the value.", "pKa": {"ωB97M-V": 1.7, "PBE0-D3(BJ)": 1.1, "r²SCAN-D4": 0.6}, "agreement": "The 3 methods agree in sign, and span 1.1, or 65% of ωB97M-V's value. They share the structures and the model of the water, whose errors aren't in that spread."}, {"model": "with no outer waters", "equation": "[Ru(NO₃)₂(H₂O)₄]⁺ ⇌ [Ru(NO₃)₂(OH)(H₂O)₃] + H⁺", "known_error": "Against 184 pKa values of complexes and oxoacids that were measured, or follow from measured constants, ωB97M-V's values with no outer waters were 3.7 powers of ten off on average (61% of their mean size), with a mean error of −1.6. The other methods' average misses were: PBE0-D3(BJ) 3.7, r²SCAN-D4 3.6, LC-ωPBE-D3(BJ) 3.8, CCSD(T) 4.3 (on 98). Between like-charged cases that differ only in the ion or the ligand, the 1583 changes were off by 91% of their measured mean size, and 87% of the 1256 of a power of ten or more had the right sign. Within one oxidation state, the 564 changes were off by 118% of their measured mean size, and 85% of the 363 of a power of ten or more had the right sign. The check of ωB97M-V, whose marks were 2 powers of ten, 50% and 85%, was missed. For the 50 with this case's charges, the mean error was −2.6, with a standard deviation of 3.1. For the 3 with this ion, the mean error was −3.6. Too few have this ligand to give an error for those.", "pKa": {"ωB97M-V": -3.4, "PBE0-D3(BJ)": -1.1, "r²SCAN-D4": -2.4, "LC-ωPBE-D3(BJ)": -0.4}, "agreement": "The 4 methods agree in sign, and span 3.0, or 88% of ωB97M-V's value. They share the structures and the model of the water, whose errors aren't in that spread.", "in_another_continuum": {"ωB97M-V in C-PCM": -6.8}}], "free_energy's_parts_kJ_per_mol": {"ωB97M-V energy in a vacuum": 878.8, "ωB97M-V SMD solvation": 266.4, "the protons' cited hydration": -1112.5, "B3LYP-D4 nuclear motion, with spin and symmetry": -52.1, "total with no outer waters": -19.4, "ωB97M-V change to the model with outer waters": 29.2, "total with 12 outer waters": 9.7}, "species": [{"species": "[Ru(NO₃)₂(H₂O)₄]⁺", "spin": "doublet", "spins_tried": ["doublet"], "ωB97M-V_⟨S²⟩": 0.753, "coordination_number": 6, "shape": "octahedral", "opposite_each_other": ["H₂O and H₂O", "H₂O and O of NO₃", "H₂O and O of NO₃"], "bonds_to_the_centre": [{"donor": "O of NO₃", "B3LYP-D4_lengths_Å": [2.003, 2.003], "ωB97M-V_bond_orders": [0.48, 0.48]}, {"donor": "H₂O", "B3LYP-D4_lengths_Å": [2.047, 2.047, 2.096, 2.096], "ωB97M-V_bond_orders": [0.37, 0.37, 0.34, 0.34]}], "ωB97M-V_charges_e": {"Ru": 1.39, "NO₃, on average": -0.62, "H₂O, on average": 0.21}, "ωB97M-V_spin_on_the_centre": 0.9, "most_positive_proton": {"on": "O", "ωB97M-V_charge_e": 0.456, "B3LYP-D4_bond_length_Å": 0.974}, "ωB97M-V_levels_eV": {"highest filled": -10.319, "lowest empty": -1.771}, "ωB97M-V_dipole_D": 21.08, "ωB97M-V_SMD_solvation_energy_kJ_per_mol": -417.8, "B3LYP-D4_zero_point_energy_kJ_per_mol": 358.0, "symmetry_number": 2, "searched": {"relaxations by the learned potential": 1056, "constitutions ranked by DFT": 40, "forms that DFT began to relax": 16}, "other_forms": [{"form": "[Ru(NO₃)₂(H₂O)₃]⁺", "spin": "doublet", "shape": "octahedral", "donors": {"O of NO₃": 3, "H₂O": 3}, "free_energy_above_it_with_no_outer_waters_kJ_per_mol": {"ωB97M-V": 23.0, "PBE0-D3(BJ)": 21.5, "r²SCAN-D4": 18.4, "LC-ωPBE-D3(BJ)": 22.8}}], "B3LYP-D4_harmonic_wavenumbers_cm⁻¹": "18 23 44 61 137 159 166 171 173 186 196 215 216 231 240 260 270 296 322 331 338 402 420 438 448 490 513 727 731 744 757 789 791 796 797 808 819 849 874 983 1006 1298 1318 1540 1542 1589 1594 1596 1600 3545 3551 3697 3700 3747 3750 3778 3779", "B3LYP-D4_atoms_Å": "Ru 0.000 0.000 0.000; O -1.999 0.096 0.084; N -2.855 -0.893 -0.080; O -4.034 -0.588 -0.029; O -2.449 -2.037 -0.273; O -0.070 -0.076 -2.000; N -0.263 0.927 -2.834; O -0.382 2.073 -2.404; O -0.313 0.634 -4.016; O 0.222 -2.082 -0.099; O 0.067 -0.157 2.040; O -0.064 2.080 0.255; O 2.040 0.135 -0.092; H 0.753 -2.382 -0.859; H -0.680 -2.446 -0.229; H 0.375 0.614 2.549; H 0.497 -0.949 2.411; H -0.788 2.378 0.834; H -0.244 2.459 -0.633; H 2.454 0.917 0.316; H 2.564 -0.646 0.162", "its_clusters_with_outer_waters": [{"hydrogen_bonds_given_to_the_outer_waters": 6, "hydrogen_bonds_taken_from_them": 2, "ωB97M-V_charge_on_them_e": 0.55, "B3LYP-D4_bonds_to_the_centre_Å": {"O of NO₃": [2.038, 2.041], "H₂O": [2.011, 2.021, 2.091, 2.106]}, "ωB97M-V_chemical_potential_less_that_with_no_outer_waters_kJ_per_mol": -45.3}], "the_first_cluster's_B3LYP-D4_atoms_Å": "Ru 0.000 0.000 0.000; O -2.014 -0.121 0.305; N -2.889 -0.788 -0.399; O -4.056 -0.706 -0.039; O -2.527 -1.451 -1.374; O -0.331 1.268 -1.560; N -0.805 2.479 -1.524; O -1.087 3.011 -0.452; O -0.956 3.036 -2.610; O 0.171 -1.460 -1.508; O 0.294 -1.428 1.399; O -0.034 1.450 1.507; O 1.983 0.295 -0.147; H 0.647 -1.099 -2.332; H -0.752 -1.655 -1.770; H 0.748 -1.158 2.257; H 0.714 -2.261 1.047; H -0.458 1.193 2.375; H -0.526 2.213 1.149; H 2.407 0.631 0.717; H 2.520 -0.518 -0.396; O 3.168 0.929 2.072; H 3.986 0.402 1.913; H 2.639 0.416 2.722; O 4.252 -0.608 -2.853; H 3.406 -0.163 -3.050; H 4.022 -1.183 -2.087; O 3.121 -2.217 -4.952; H 3.734 -1.843 -4.286; H 3.044 -3.156 -4.722; O 1.385 -0.567 3.623; H 1.616 -1.213 4.308; H 0.589 -0.079 3.950; O 5.304 -0.549 1.131; H 6.118 -0.822 1.580; H 5.586 0.001 0.355; O 5.835 0.902 -1.120; H 5.274 0.460 -1.801; H 5.478 1.800 -1.044; O -0.091 1.410 -4.854; H -0.426 1.959 -4.116; H -0.885 1.042 -5.270; O 3.521 -1.824 -0.527; H 2.962 -2.578 -0.243; H 4.174 -1.628 0.183; O 1.421 -0.470 -3.548; H 0.873 0.167 -4.071; H 1.798 -1.121 -4.178; O 1.360 -3.432 0.018; H 1.096 -4.365 0.048; H 0.900 -3.030 -0.751; O -0.929 0.806 3.917; H -1.056 1.602 4.498; H -1.737 0.277 3.997; O -1.240 3.000 5.477; H -0.460 3.180 6.027; H -1.359 3.808 4.952"}, {"species": "[Ru(NO₃)₂(OH)(H₂O)₃]", "spin": "doublet", "spins_tried": ["doublet"], "ωB97M-V_⟨S²⟩": 0.753, "coordination_number": 6, "shape": "octahedral", "opposite_each_other": ["H₂O and H₂O", "H₂O and O of NO₃", "O of NO₃ and OH"], "bonds_to_the_centre": [{"donor": "O of NO₃", "B3LYP-D4_lengths_Å": [2.035, 2.108], "ωB97M-V_bond_orders": [0.42, 0.3]}, {"donor": "OH", "B3LYP-D4_lengths_Å": [1.92], "ωB97M-V_bond_orders": [0.77]}, {"donor": "H₂O", "B3LYP-D4_lengths_Å": [2.074, 2.102, 2.108], "ωB97M-V_bond_orders": [0.34, 0.33, 0.32]}], "ωB97M-V_charges_e": {"Ru": 1.32, "NO₃, on average": -0.7, "H₂O, on average": 0.18, "OH": -0.46}, "ωB97M-V_spin_on_the_centre": 0.84, "most_positive_proton": {"on": "O", "ωB97M-V_charge_e": 0.449, "B3LYP-D4_bond_length_Å": 0.974}, "ωB97M-V_levels_eV": {"highest filled": -9.457, "lowest empty": -0.913}, "ωB97M-V_dipole_D": 14.77, "ωB97M-V_SMD_solvation_energy_kJ_per_mol": -151.4, "B3LYP-D4_zero_point_energy_kJ_per_mol": 325.0, "symmetry_number": 1, "searched": {"relaxations by the learned potential": 264, "constitutions ranked by DFT": 15, "forms that DFT began to relax": 9}, "B3LYP-D4_harmonic_wavenumbers_cm⁻¹": "21 35 47 62 125 155 156 166 178 180 191 208 222 228 254 257 294 305 317 322 345 410 424 438 546 604 719 732 738 749 778 784 801 804 811 833 873 973 1035 1065 1299 1314 1491 1520 1585 1592 1599 3470 3538 3711 3737 3753 3754 3786", "B3LYP-D4_atoms_Å": "Ru 0.000 0.000 0.000; O 2.531 -1.885 -0.802; N 2.018 -1.413 -1.830; O 0.965 -0.671 -1.750; O 2.478 -1.627 -2.948; O 2.616 3.158 -0.230; N 1.632 2.478 -0.491; O 1.482 1.381 0.197; O 0.810 2.787 -1.359; O 1.131 -1.143 1.354; O -1.030 0.747 1.437; O -1.236 1.050 -1.346; O -1.280 -1.619 -0.207; H 1.583 -0.607 2.028; H -0.725 1.859 -1.571; H -2.183 -1.414 -0.507; H -0.712 0.444 2.304; H -1.368 -2.187 0.578; H -2.053 1.361 -0.918; H 1.837 -1.541 0.793", "its_clusters_with_outer_waters": [{"hydrogen_bonds_given_to_the_outer_waters": 5, "hydrogen_bonds_taken_from_them": 6, "ωB97M-V_charge_on_them_e": 0.15, "B3LYP-D4_bonds_to_the_centre_Å": {"O of NO₃": [2.07, 2.093], "OH": [1.948], "H₂O": [2.043, 2.098, 2.107]}, "ωB97M-V_chemical_potential_less_that_with_no_outer_waters_kJ_per_mol": -23.1}], "the_first_cluster's_B3LYP-D4_atoms_Å": "Ru 0.000 0.000 0.000; O 1.366 -2.766 -0.948; N 0.994 -2.125 -1.946; O 0.466 -0.957 -1.802; O 1.107 -2.562 -3.086; O 2.452 3.164 -1.097; N 1.412 2.528 -0.969; O 1.507 1.353 -0.429; O 0.311 2.967 -1.321; O 1.426 -1.038 1.152; O -0.516 1.036 1.567; O -1.463 0.963 -1.154; O -1.285 -1.525 0.445; H 2.287 -0.518 1.269; H -1.108 1.860 -1.325; H -2.147 -1.539 -0.077; H -0.184 0.605 2.373; H -1.529 -1.588 1.422; H -2.371 1.061 -0.721; H 1.636 -1.840 0.630; O 0.799 3.330 2.128; H 0.192 3.933 2.582; H 0.237 2.569 1.833; O -3.863 1.045 -0.106; H -3.736 1.097 0.875; H -4.435 1.803 -0.374; O -3.590 2.905 4.362; H -3.393 3.799 4.040; H -3.033 2.806 5.151; O -5.411 3.145 -0.970; H -6.307 3.159 -0.595; H -5.037 4.009 -0.734; O 3.511 0.493 1.513; H 3.165 0.937 2.332; H 3.278 1.103 0.791; O 2.581 -5.331 -1.426; H 2.782 -5.665 -0.539; H 2.164 -4.461 -1.270; O -3.060 0.958 2.464; H -3.233 1.657 3.135; H -2.140 1.116 2.130; O 2.290 1.573 3.707; H 1.672 0.824 3.839; H 1.756 2.259 3.242; O -3.534 -1.560 -0.934; H -3.858 -0.673 -0.655; H -3.197 -1.401 -1.845; O -2.308 -0.694 -3.296; H -1.913 -0.026 -2.697; H -2.925 -0.196 -3.853; O -1.978 -1.559 2.988; H -1.121 -1.328 3.411; H -2.478 -0.711 2.971; O 0.617 -0.807 3.799; H 1.009 -1.153 2.968; H 0.974 -1.356 4.514"}], "run_times": ["a search by a learned potential (OrbMol-v2, with a cheap continuum), with single points by B3LYP-D4 in C-PCM water in PySCF, 2 runs (21 to 24 atoms): 345 to 419 s each on 16 vCPUs (AMD EPYC).", "relaxation of the likeliest forms by B3LYP-D4 in C-PCM water, in PySCF, 3 runs (20 to 21 atoms): 822 to 1,825 s each on 16 vCPUs (AMD EPYC).", "a search by a learned potential (OrbMol-v2, with a cheap continuum), with single points and forces by B3LYP-D4 in C-PCM water in PySCF, 3 runs (23 to 24 atoms): 595 to 1,188 s each on 16 vCPUs (AMD EPYC).", "relaxation of the likeliest forms by B3LYP-D4 in C-PCM water, in PySCF (18 atoms): 463 s on 8 vCPUs (AMD EPYC).", "a search by a learned potential (OrbMol-v2, with a cheap continuum), with single points by B3LYP-D4 in C-PCM water in PySCF (3 atoms): 18 s on 8 vCPUs (AMD EPYC).", "relaxation of the likeliest forms by B3LYP-D4 in C-PCM water, in PySCF (3 atoms): 17 s on 4 vCPUs (AMD EPYC).", "vibrations by B3LYP-D4 in C-PCM water, in PySCF (3 atoms): 5 s on 4 vCPUs (AMD EPYC).", "def2-TZVPD single points in PySCF, in four functionals in SMD water, and in ωB97M-V also in C-PCM and a vacuum, 10 runs (3 to 21 atoms): 11 to 2,426 s each on 4 vCPUs (AMD EPYC, Intel Xeon).", "vibrations by B3LYP-D4 in C-PCM water, in PySCF, 3 runs (18 to 21 atoms): 511 to 768 s each on 16 vCPUs (AMD EPYC).", "a search of outer waters by a learned potential (OrbMol-v2, with a cheap continuum), 2 runs (56 to 57 atoms): 1,112 to 1,275 s each on 32 vCPUs (AMD EPYC, Intel Xeon).", "relaxation with outer waters by B3LYP-D4 in C-PCM water, in PySCF, 2 runs (56 to 57 atoms): 1,659 to 1,852 s each on 32 vCPUs (AMD EPYC).", "vibrations with outer waters by B3LYP-D4 in C-PCM water, in PySCF, 9 runs (56 to 57 atoms): 1,226 to 3,332 s each on 32 vCPUs (AMD EPYC, Intel Xeon).", "def2-TZVPD single points in PySCF, in three functionals in SMD water, 2 runs (56 to 57 atoms): 1,129 to 1,705 s each on 32 vCPUs (AMD EPYC, Intel Xeon)."]}